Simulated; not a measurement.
{"formula": "LiSrMnBr6", "space_group": "P312", "property": "band gap", "method": {"name": "HSE06, without phonons or spin–orbit coupling", "program": "The DFT code, with its own PAW data", "known_error": "We have no test on such magnets, and in our tests on 44 magnetic insulators of 3d metals HSE06 missed the measured gap by 0.7 eV on average."}, "notes": ["HSE06 can hold up moments and open a false gap in a compound that is really a metal, as many with one d electron or a mixed valence are.", "The remaining notes are on the crystal's structure and ground state.", "r²SCAN+U+rVV10 can choose the wrong magnetic order, or give one to a crystal that really has none."], "caution": "The crystal's structure or ground state is in some doubt; see the notes after the results.", "values": {"band_gap_eV": 0.33, "gap_type": null, "least_direct_gap_eV": null, "sizes_of_the_largest_moments_within_atomic_spheres_μB": {"Mn": 4.21, "Br": 0.13}}, "structure": {"cell": {"a": 6.767, "c": 6.533}, "sites": [["Li", "1a", 0, 0, 0], ["Sr", "1d", "1/3", "2/3", 0.5], ["Mn", "1e", "2/3", "1/3", 0], ["Br", "6l", 0.3411, 0.0378, 0.7689]], "relaxed_in": "r²SCAN+U+rVV10 (U = 1.7 eV on Mn)", "starting_structure": "a calculated one from the Alexandria database"}, "ground_state": {"method": "r²SCAN+U+rVV10", "program": "dft", "energy_above_hull_meV_per_atom": 95, "band_gap_eV": 0.0, "magnetic_order": "ferromagnetic"}, "notes_on_the_results": {"notes": ["By itself the majority spin has a gap of 0.33 eV, and the minority spin one of 4.39.", "The band edges were sought over the whole zone, but the least direct gap wasn't.", "HSE06's state is the lowest that the DFT code found in a search among other orbitals, spin states and valences, in the ground state's cell and magnetic order.", "It lies 9.1 meV per atom below the state that HSE06 reaches without a search, which has no gap.", "Its electrons have less symmetry than the structure, which wasn't relaxed in that state.", "A distortion would probably widen the gap.", "The DFT code warns that a still lower state of the electrons may exist.", "The search can miss a lower state, and doesn't try orders of the charges or orbitals that need a larger cell.", "The gap is from a k-mesh of 64 points, and changes by under 1% on one of 216.", "The remaining notes are on the crystal's structure and ground state.", "The Mn ions lie on a symmetry axis and, by a rough count from the net moment, may have their d level partly filled. Uniform strains that split it led to no clearly lower state, but no run started from a Jahn–Teller distortion that alternates from ion to ion. So r²SCAN+U+rVV10 could have missed a gap that needs such a distortion, or an order of the orbitals or charges.", "The crystal comes out as a metal with its U, which suits insulators: a U favours moments, and an order of charges or orbitals that would open a gap can be missed."]}, "run_times": {"this_property": ["HSE06 single point (9 atoms, 4×4×4 k-mesh, spin-polarised): 81 s on 16 vCPUs (Intel Xeon).", "HSE06 search for a lower state of the electrons (9 atoms, 4×4×4 k-mesh, spin-polarised): 6.5 min on 16 vCPUs (Intel Xeon).", "HSE06 single point with a search for the band edges (9 atoms, 4×4×4 k-mesh, spin-polarised): 42 s on 16 vCPUs (Intel Xeon).", "HSE06 single point with a search for the band edges, on a denser k-mesh (9 atoms, 6×6×6 k-mesh, spin-polarised): 86 s on 16 vCPUs (Intel Xeon).", "Together these used 2.7 vCPU-hours."]}}